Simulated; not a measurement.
{"series": "Films of HfRh3 (space group Pm-3m) with diffuse faces", "what_changes": "the face and the current's direction", "about": "These values are gathered from the members' own records, and the series may have further members that aren't given here. A pair of members is compared in the methods that have both. The methods disagree on it if two put it in opposite orders, each by more than any stated margin, and it's otherwise too close to tell if one is within that margin. Signs are counted likewise. A percentage is null where the mean size is within the margin. Agreement between methods doesn't show that they're right.", "quantities": [{"quantity": "the resistivity at 10 nm and 295 K, in µΩ cm", "methods_and_checks": ["Plane-wave PAW DFT, on perfect crystals, each at its functional's own 0 K lattice. Each film or square line is a flawless single crystal at 295 K, with the bulk's bands, and with walls that are assumed to scatter every electron diffusely. Grain boundaries, liners, surface states and confinement are left out, so the narrowest widths only show that model's limit. It's solved in the relaxation-time approximation, in which each state takes the transport time of the nearest patch of the Fermi surface in the bulk's full Boltzmann solution for scattering by phonons. A mean is over 192 evenly spread orientations, as for long grains in series. This model passed its lab check on elemental metals' films. With diffuse faces the main method differed from 16 measured rises in resistivity of thin single-crystal films, of 6 elemental metals and nearly all from one laboratory, by 39% on average (12 too low), where our limit for passing is 50%, and gave about half of the one magnet's. It differed from 12 less certain values by a factor of 1.5 on average. An earlier study of this model missed a stricter limit on more films. Lines are unchecked. No compound has a firm check. The indices count a conventional cell whose a, b and c are 3.92, 3.92 and 3.92 Å."], "members": [{"member": "(001), with the current along [100]", "r²SCAN": 14.5, "PBEsol": 14.5, "RPBE": 17.0, "r²SCAN with spin–orbit coupling": 15.2}, {"member": "(001), with the current at right angles to [100]", "r²SCAN": 14.5, "PBEsol": 14.5, "RPBE": 17.0, "r²SCAN with spin–orbit coupling": 15.2}, {"member": "(110), with the current along [001]", "r²SCAN": 14.4, "PBEsol": 14.4, "RPBE": 16.8, "r²SCAN with spin–orbit coupling": 15.0}, {"member": "(110), with the current at right angles to [001]", "r²SCAN": 15.3, "PBEsol": 14.9, "RPBE": 17.4, "r²SCAN with spin–orbit coupling": 15.8}, {"member": "(111), with the current along [10-1]", "r²SCAN": 15.4, "PBEsol": 15.0, "RPBE": 17.6, "r²SCAN with spin–orbit coupling": 16.0}, {"member": "(111), with the current at right angles to [10-1]", "r²SCAN": 15.4, "PBEsol": 15.0, "RPBE": 17.6, "r²SCAN with spin–orbit coupling": 16.0}], "agreement": {"margin": 0.2, "all methods": {"on_each_member's_sign": {"agree": 6, "disagree": 0}, "on_each_pair's_order": {"agree": 9, "disagree": 0, "too_close_to_tell": 6}}, "PBEsol against r²SCAN": {"on_each_member's_sign": {"agree": 6, "disagree": 0}, "on_each_pair's_order": {"agree": 9, "disagree": 0, "too_close_to_tell": 6}, "mean_difference": -0.2, "mean_absolute_difference_as_percent_of_the_mean_size": 1.3, "mean_absolute_difference_in_changes_between_members_as_percent_of_their_mean_size": 42.4}, "RPBE against r²SCAN": {"on_each_member's_sign": {"agree": 6, "disagree": 0}, "on_each_pair's_order": {"agree": 9, "disagree": 0, "too_close_to_tell": 6}, "mean_difference": 2.32, "mean_absolute_difference_as_percent_of_the_mean_size": 15.5, "mean_absolute_difference_in_changes_between_members_as_percent_of_their_mean_size": 36.5}, "r²SCAN with spin–orbit coupling against r²SCAN": {"on_each_member's_sign": {"agree": 6, "disagree": 0}, "on_each_pair's_order": {"agree": 9, "disagree": 0, "too_close_to_tell": 6}, "mean_difference": 0.617, "mean_absolute_difference_as_percent_of_the_mean_size": 4.1, "mean_absolute_difference_in_changes_between_members_as_percent_of_their_mean_size": 15.3}}}]}